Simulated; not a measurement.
{"formula": "HfTeO5", "space_group": "C2/c", "property": "surface energy and band edges", "of": {"face": "(0 0 1)", "termination": "half a plane of Te, with O at 0.23 Å beneath it as cut"}, "method": {"name": "r²SCAN on a slab, with HSE06 for the band edges that are marked so", "program": "dft", "known_error": "In our tests on ten faces, ionisation energies were on average 0.4 eV off in HSE06 and 0.8 in r²SCAN, and up to 1.1 and 1.7 too low (MgO), and seven faces' affinities 0.3 and 0.4 eV off on average, and up to 0.9 and 1.2; the surface energy is untested."}, "notes": ["The band edges are the crystal's own, and leave out the face's states in the gap.", "The cut leaves half of one plane on each side, and a face that ends in a whole plane can have very different values.", "The cut breaks 11.4 Te–O (1.86 to 1.95 Å) and 7.6 Hf–O (2.35 Å) bonds per nm², for the two new faces together.", "The slab is bare and stoichiometric. A learned potential (PET-OMat) chose its cut and starting positions, from which r²SCAN relaxed it, with its middle held. A reconstruction may have been missed.", "The values leave out spin–orbit coupling.", "The remaining notes are on the crystal's structure and ground state.", "The gap in r²SCAN is typically 20 to 30% too narrow, by our tests."], "caution": "Some of these results are doubtful; see the notes after them.", "structure": {"cell": {"a": 8.514, "b": 6.193, "c": 7.339, "beta": 115.41}, "sites": [["Hf", "4e", 0, 0.4636, 0.25], ["Te", "4a", 0, 0, 0], ["O", "4e", 0, 0.1047, 0.25], ["O", "8f", 0.0122, 0.3045, 0.966], ["O", "8f", 0.2409, 0.023, 0.6256]], "relaxed_in": "r²SCAN", "starting_structure": "a calculated one from the Alexandria database", "slab": {"atoms": 84, "thickness_A": 19.9, "surface_cell": {"a": 5.26, "b": 10.22, "gamma": 101.4}}}, "values": {"surface_energy_J_per_m2": 1.22, "ionisation_energy_eV": 7.1, "electron_affinity_eV": 4.35, "ionisation_energy_hse06_eV": 7.94, "electron_affinity_hse06_eV": 4.05, "gap_at_face_eV": 1.8, "filled_surface_states_above_valence_top_eV": 0.95, "tensile_surface_stress_averaged_over_directions_N_per_m": -0.9, "outer_atoms_move_out_from_slab_middle_A": {"Te": 0.03}}, "ground_state": {"method": "r²SCAN", "program": "dft", "energy_above_hull_meV_per_atom": 0, "magnetic_order": "none"}, "notes_on_the_results": {"notes": ["Relaxing forms new O–O bonds of 1.49 Å.", "It moves O atoms by up to 2.1 Å, so the values are of a face that has rearranged, and may no longer end as it was cut."]}, "run_times": {"this_property": ["The learned potential PET-OMat, first guess at the structure, which DFT may not use (14 atoms): 7 s on 4 vCPUs (AMD EPYC).", "The learned potential PET-OMat, screening and relaxations of candidate slabs, 3 runs (at most 128 atoms): from 3.5 min (1 face) to 18 min (16 faces) on 16 vCPUs (AMD EPYC), summing to 25 min.", "r²SCAN relaxation in a fixed cell, 2 runs (56 atoms, 8 k-points, cell with vacuum): 81 s (8 steps) and 5.5 min (11 steps) on 4 vCPUs.", "r²SCAN single point, 3 runs: from 8 s (14 atoms, 64 k-points) to 44 s (56 atoms, 8 k-points, cell with vacuum) on 4 vCPUs, summing to 68 s.", "r²SCAN single point, 2 runs: 21 s (56 atoms, 8 k-points, cell with vacuum) and 98 s (28 atoms, 616 k-points) on 16 vCPUs (AMD EPYC).", "r²SCAN relaxation in a fixed cell, 4 runs (cell with vacuum): from 51 s (42 atoms, 12 k-points, 9 steps) to 1.7 min (70 atoms, 12 k-points, 9 steps) on 16 vCPUs (AMD EPYC), summing to 4.8 min.", "r²SCAN single point, 12 runs: from 11 s (42 atoms, 6 k-points, cell with vacuum) to 12 min (140 atoms, 44 k-points, cell with vacuum) on 16 vCPUs (AMD EPYC), summing to 23 min.", "r²SCAN single point, 2 runs: 13 s (14 atoms, 60 k-points) and 29 s (28 atoms, 40 k-points) on 4 vCPUs (AMD EPYC).", "r²SCAN single point with band energies, 3 runs (cell with vacuum): from 81 s to 87 s (both of those: 84 atoms, 8 k-points, bands at 22 k-points) on 16 vCPUs (AMD EPYC), summing to 4.2 min.", "r²SCAN single point with band energies, 2 runs (14 atoms, bands at 1 k-point): 7 s (45 k-points) and 9 s (63 k-points) on 4 vCPUs (AMD EPYC).", "HSE06 single point with band energies (14 atoms, 63 k-points, bands at 3 k-points): 21 s on 16 vCPUs (AMD EPYC).", "HSE06 single point, 3 runs (6 k-points, cell with vacuum): from 51 s (42 atoms) to 2.4 min (56 atoms) on 16 vCPUs (AMD EPYC), summing to 5.2 min.", "Together these used 18 vCPU-hours.", "These runs were for 4 cuts of its faces together."]}}